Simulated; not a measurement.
{"formula": "Ti(HAsO4)2·H2O", "space_group": "P2_1/c", "property": "band gap", "method": {"name": "HSE06, without phonons or spin–orbit coupling, but for the values that name the coupling", "program": "dft"}, "notes": ["HSE06's band edges were sought on its k-mesh, at points where the ground state's bands lie at or near their edges, and where its own levels pointed to a narrower gap. So a place that symmetry doesn't fix is usually taken from those bands, and is only rough.", "Coordinates of k are in the reciprocal axes of the conventional cell."], "values": {"band_gap_eV": 4.98, "gap_type": "indirect", "valence_top_at": "near k = (0.2, 0, −0.4)", "conduction_bottom_at": "zone-boundary point k = (0.5, 0.5, 0)", "least_direct_gap_eV": 5.02, "least_direct_gap_at": "zone-boundary point k = (0.5, 0.5, 0)", "band_gap_with_spin_orbit_eV": 4.98}, "structure": {"cell": {"a": 8.738, "b": 5.05, "c": 16.184, "beta": 110.43}, "sites": [["Ti", "4e", 0.2422, 0.2428, 0.4893], ["H", "4e", 0.1597, 0.0774, 0.2411], ["H", "4e", 0.2007, 0.6093, 0.2539], ["H", "4e", 0.3072, 0.716, 0.831], ["H", "4e", 0.4265, 0.7365, 0.732], ["As", "4e", 0.001, 0.7419, 0.3902], ["As", "4e", 0.4688, 0.7379, 0.6016], ["O", "4e", 0.0488, 0.0612, 0.4121], ["O", "4e", 0.0979, 0.2455, 0.2223], ["O", "4e", 0.131, 0.1237, 0.065], ["O", "4e", 0.1691, 0.5531, 0.4134], ["O", "4e", 0.2625, 0.7257, 0.767], ["O", "4e", 0.3009, 0.5754, 0.0589], ["O", "4e", 0.3684, 0.1314, 0.416], ["O", "4e", 0.4381, 0.0773, 0.0666], ["O", "4e", 0.476, 0.2443, 0.7865]], "relaxed_in": "r²SCAN+rVV10", "starting_structure": "a calculated one from the Materials Project"}, "ground_state": {"method": "r²SCAN+rVV10", "program": "dft", "energy_above_hull_meV_per_atom": 0, "band_gap_eV": 3.6, "magnetic_order": "none"}, "notes_on_the_results": {"notes": ["Spin–orbit coupling doesn't change the gap in r²SCAN on this structure, and so is taken not to change HSE06's."], "on_the_method": {"known_error": "In our tests on 35 oxides of early transition metals to which it gave over 4 eV, HSE06's gap was always wider than the measured one, mostly an edge of absorption, by 1.0 eV on average."}}, "run_times": {"this_property": ["HSE06 single point with band energies (64 atoms, 8 k-points, bands at 5 k-points): 40 s on 16 vCPUs (AMD EPYC).", "r²SCAN single point, 2 runs (64 atoms): 8 s (18 k-points) and 19 s (60 k-points) on 16 vCPUs (AMD EPYC).", "r²SCAN single point with band energies, 2 runs (64 atoms, 18 k-points): 20 s (bands at 32 k-points) and 31 s (bands at 43 k-points) on 16 vCPUs (AMD EPYC).", "r²SCAN+SOC single point with band energies (64 atoms, 18 k-points, with a search for the band edges over many further k-points): 47 s on 16 vCPUs (AMD EPYC).", "Together these used 44 vCPU-minutes.", "Of these, the runs added for a study of the band edges with spin–orbit coupling (methods run: r²SCAN, r²SCAN+SOC) used 33 vCPU-minutes.", "A calculation may also rest on runs that weren't added for it."]}}